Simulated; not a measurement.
{"formula": "Pb2Bi2Se5", "space_group": "P-3m1", "property": "Seebeck coefficient against doping and temperature", "of": {"carriers": "electrons"}, "method": {"name": "Boltzmann equation at a constant relaxation time, on HSE06's bands with spin–orbit coupling, as our own script fitted them to its levels and r²SCAN's", "program": "The DFT code and BoltzTraP2 26.3.1", "known_error": "In our tests on 16 doped crystals with gaps under 1 eV in r²SCAN, it missed 66 measured coefficients by 20 μV/K in the median, and nine in ten by under 70. Our checks add no k-points between the lines that a note describes, so a value can occasionally be off by several times what they show, above all where many bands cross near an edge, as in a supercell."}, "notes": ["Each mass is that of one parabolic band with as many electrons and the same conductivity or Seebeck coefficient. Those are of the electrons alone, and count the undoped crystal's own among them.", "While one sign of carrier conducts, the coefficient depends on how the relaxation time changes with energy, and not on its length. The second set of values has scattering in proportion to the density of states, which in doped crystals missed measurements by more, nearly always falling short, and sometimes had the wrong sign.", "Doping only moves the Fermi level in the static crystal's bands, which is crude at 10²¹ per cm³. Phonon drag and polarons are left out, and whether the crystal can be so doped or so heated isn't calculated.", "The remaining notes are on the crystal's structure and ground state.", "The ground state's two gaps alone don't show whether spin–orbit coupling has inverted the bands.", "Without spin–orbit coupling, the gap in r²SCAN+rVV10 of a compound of Pb, Bi or Po can be far wider than the real one, as it is in PbTe and Bi₂Te₃.", "With spin–orbit coupling a gap in r²SCAN+rVV10 is usually too narrow, unless the bands are inverted, so it needn't be nearer the real one than the gap without."], "caution": "Some of these results are doubtful; see the notes after them.", "values": {"net_doping_per_cm3": [1e+18, 1e+19, 1e+20, 1e+21], "seebeck_coefficient_microvolt_per_K": {"300 K": [-269, -113, -40, null], "600 K": [-193, -198, -80, null], "900 K": [11, -142, -122, null]}, "seebeck_coefficient_with_scattering_by_density_of_states_microvolt_per_K": {"300 K": [-200, -43, -19, null], "600 K": [-236, -113, -32, null], "900 K": [-163, -144, -52, null]}, "seebeck_coefficient_by_axis_microvolt_per_K": {"a": {"300 K": [-272, -117, -42, null], "600 K": [-221, -204, -82, null], "900 K": [-42, -169, -122, null]}, "c": {"300 K": [-251, -81, 73, null], "600 K": [27, -124, 21, null], "900 K": [336, 138, -126, null]}}, "conductivity_over_relaxation_time_1e18_per_ohm_m_s": {"300 K": [0.15, 1.2, 5.8, null], "600 K": [0.18, 0.96, 5.7, null], "900 K": [0.77, 1.1, 5.5, null]}, "conductivity_over_relaxation_time_by_axis_1e18_per_ohm_m_s": {"a": {"300 K": [0.2, 1.7, 8.6, null], "600 K": [0.24, 1.3, 8.3, null], "900 K": [1.0, 1.5, 7.9, null]}, "c": {"300 K": [0.057, 0.4, 0.27, null], "600 K": [0.061, 0.23, 0.36, null], "900 K": [0.33, 0.28, 0.47, null]}}, "undoped_seebeck_coefficient_microvolt_per_K": {"300 K": -144, "600 K": -8, "900 K": 38}, "undoped_seebeck_coefficient_with_scattering_by_density_of_states_microvolt_per_K": {"300 K": -332, "600 K": -223, "900 K": -162}, "undoped_seebeck_coefficient_by_axis_microvolt_per_K": {"a": {"300 K": -169, "600 K": -57, "900 K": -17}, "c": {"300 K": 6, "600 K": 271, "900 K": 355}}, "undoped_conductivity_over_relaxation_time_1e18_per_ohm_m_s": {"300 K": 0.002, "600 K": 0.13, "900 K": 0.76}, "undoped_conductivity_over_relaxation_time_by_axis_1e18_per_ohm_m_s": {"a": {"300 K": 0.0026, "600 K": 0.17, "900 K": 0.97}, "c": {"300 K": 0.00089, "600 K": 0.06, "900 K": 0.34}}, "undoped_carriers_of_each_sign_per_cm3": {"300 K": 8100000000000000.0, "600 K": 7.7e+17, "900 K": 5.8e+18}, "fermi_level_above_the_conduction_band_bottom_eV": {"300 K": [-0.01, 0.08, 0.25, null], "600 K": [-0.08, 0.03, 0.24, null], "900 K": [-0.07, -0.01, 0.21, null]}, "conductivity_mass_in_electron_masses": {"300 K": [0.18, 0.23, 0.48, null], "600 K": [0.26, 0.3, 0.5, null], "900 K": [0.36, 0.38, 0.52, null]}, "seebeck_mass_in_electron_masses": {"300 K": [0.17, 0.19, 0.29, null], "600 K": [0.21, 0.23, 0.3, null], "900 K": [0.26, 0.26, 0.34, null]}, "highest_power_factor_over_relaxation_time_1e10_W_per_m_K2_s": {"300 K": 1.6, "600 K": 6.1, "900 K": 20}, "doping_at_that_power_factor_per_cm3": {"300 K": 7e+18, "600 K": 4e+20, "900 K": 4e+20}, "seebeck_coefficient_at_that_power_factor_microvolt_per_K": {"300 K": -136, "600 K": -61, "900 K": -102}, "with_a_coefficient_of_at_least_100_microvolt_per_K": {"highest_power_factor_over_relaxation_time_1e10_W_per_m_K2_s": {"600 K": 4.2}, "doping_at_that_power_factor_per_cm3": {"600 K": 3e+19}, "seebeck_coefficient_at_that_power_factor_microvolt_per_K": {"600 K": -139}}, "gap_of_these_bands_eV": 0.3}, "structure": {"cell": {"a": 4.223, "c": 16.877}, "sites": [["Pb", "2d", "1/3", "2/3", 0.1089], ["Bi", "2c", 0, 0, 0.3298], ["Se", "1a", 0, 0, 0], ["Se", "2d", "1/3", "2/3", 0.4186], ["Se", "2d", "1/3", "2/3", 0.7833]], "relaxed_in": "r²SCAN+rVV10", "starting_structure": "a calculated one from the Materials Project"}, "ground_state": {"method": "r²SCAN+rVV10", "program": "dft", "energy_above_hull_meV_per_atom": 3, "magnetic_order": "none"}, "notes_on_the_results": {"notes": ["The bands are r²SCAN's, corrected by a fit to HSE06's own levels at 34 k-points. Near the edges the fit misses a point that is left out of it by about 3 meV, on average.", "The bands have a gap of 0.30 eV, against a gap of 0.17 eV in r²SCAN with spin–orbit coupling. HSE06 was made self-consistent on a thin k-mesh, which can widen a narrow gap by about 0.05 eV.", "The sums count the calculated bands' states within 1.2 eV of the band edges, with BoltzTraP2's limit on the Fermi function's argument (fd._FD_XMAX) set to 60. For the second set, our script finds the mean squared velocity at each energy in bins of 0.005 meV, on up to eight randomly shifted k-meshes.", "BoltzTraP2 interpolated the bands from 1,475 k-points that symmetry leaves distinct, and misses further points near the edges by about 1 meV. The crystal's lattice planes lie up to 16.9 Å apart, so each k-point near a band edge was put on a line of 16 across the zone, at right angles to those planes. As a check, the sums were repeated with lines of half as many, and with a Fourier series that is smoother from one line to the next, and on a coarser mesh of the interpolated bands, each time with other random shifts. That changes the given tables of Seebeck coefficients and conductivities by 1% or less, with a coefficient's size taken as at least 86 μV/K and at most 500.", "The undoped crystal's own electrons and holes change the coefficient by 10 μV/K or more up to 10¹⁸ per cm³ at 600 K and up to 10¹⁹ at 900 K, and the second set's often at heavier doping and lower temperature too. Those values, of which some even have their sign reversed, hang on the gap, and on giving electrons and holes the same relaxation time.", "The undoped values hang on the gap, and the coefficient above all on the assumption that electrons and holes have the same relaxation time. At 900 K the two sets disagree even in its sign, so the bands alone don't settle it. At 300 K they hold only for a perfect crystal, since a real one's defects can outnumber so few carriers.", "A null Seebeck coefficient at one doping is where the Fermi level would lie over 0.5 eV beyond the gap, which wasn't calculated.", "The values without an axis are for grains of all orientations side by side. It can conduct under 5% as well along c as it does at best, so the coefficient there is of little use, and a few carriers of the other sign can set it.", "The highest power factor is sought among the dopings of 10¹⁷ to 10²¹ per cm³ that give the coefficient the carriers' own sign, and leave the Fermi level within 0.5 eV of the gap. At 600 and 900 K it is still rising at one of those limits. At 600 K its coefficient is under 100 μV/K in size, so the carriers' own conduction of heat would leave a poor thermoelectric."]}, "run_times": {"this_property": ["r²SCAN single point, 2 runs (9 atoms): 4 s (36 k-points) and 9 s (225 k-points) on 4 vCPUs.", "r²SCAN single point with band energies, 2 runs (9 atoms, 144 k-points): 18 s (bands at 5 k-points) and 26 s (bands at 95 k-points) on 4 vCPUs (Intel Xeon).", "r²SCAN+SOC single point with band energies, 5 runs (9 atoms, 98 k-points): from 12 s (bands at 3 k-points) to 42 s (bands at 78 k-points) on 16 vCPUs (Intel Xeon), summing to 2.0 min.", "Gaussian-process model of a hybrid's correction to the bands, 3 runs: 1 to 2 s each on 4 vCPUs (AMD EPYC), summing to 4 s.", "HSE06+SOC single point with band energies, 2 runs (9 atoms, 16 k-points, light settings): 3.0 min (bands at 12 k-points) and 8.7 min (bands at 18 k-points) on 16 vCPUs (Intel Xeon).", "r²SCAN+SOC single point with band energies, 13 runs (9 atoms, 98 k-points): from 33 s to 90 s (both of those: bands at 103 k-points) on 16 vCPUs (Intel Xeon), summing to 10 min.", "BoltzTraP2, band interpolation and Boltzmann transport, 4 runs (9 atoms, 6 bands): from 28 s (743 irreducible k-points) to 53 s (1,475 irreducible k-points) on 4 vCPUs (AMD EPYC), summing to 2.8 min.", "Together these used 6.6 vCPU-hours."]}}